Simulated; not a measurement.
{"material": "amorphous InGaZnO₄", "defect": "Ir in place of Ga", "method": "These results are calculated by density functional theory, in the hybrid HSE06 unless a key names another functional. The film is modelled by 6 periodic cells, with no surface, which were chosen from 8 for a low energy and a wide gap. First the learned potential PET-MAD-S 1.6 quenched them from the melt at about 60 K/ps, with springs to keep hot anions from pairing. r²SCAN then aged each by keeping whichever of over 100 local disturbances lowered it, and r²SCAN+rVV10 relaxed it to zero stress. Plain r²SCAN then relaxed its atoms once more. Each site is a random Ga atom of a cell. The film only relaxes about the defect, and isn't melted or annealed with it, so an impurity that was there during growth may be bonded otherwise. Our plane-wave PAW DFT code relaxed each charge at fixed volume and spin, first in r²SCAN (500 eV) from distorted starts and from the neighbouring charges' structures, and then in HSE06 (450 eV) from the best of those, at the k-point (¼, ¼, ¼), with Γ too for the band edges. Spin–orbit coupling and zero-point motion are left out. Charged cells have Kumagai and Oba's correction, and vertical levels that of Gake et al., both in our own code, with the film's dielectric constants from perturbation theory in r²SCAN, at Γ in one to three of its cells.", "known_error": "In our tests, mostly on vacancies, H and main-group guests in oxides and nitrides, a site's thermodynamic level in HSE06 moved by 0.05 eV in VASP at the same structures (root mean square), by 0.2 in a cell four times as large, and by 0.2 with 60% more starts, which moved a mean of six sites by 0.1. Most hardly moved, and a few by 1 eV or more. Those starts moved HSE06's vertical levels by 0.4 eV, and formation energies in both HSE06 and r²SCAN by 0.2, apart from two sites in Si₃N₄. Where we compared them, HSE06's gaps of such cells lay from about 1.5 eV under measured ones (SiO₂ and AlN) to about 1 over (Nb₂O₅), so whether a level near an edge is in a real film's gap isn't settled.", "check_against_measurements": "In HSE06, eleven vertical levels in amorphous oxides were 0.9 eV from measured absorption, photoemission and detrapping energies (root mean square), which misses our bar of 0.6, though an absorption also has the attraction that these leave out. The error in a change was 1.2 eV, against 2.1 for predicting none. HSE06's thermodynamic levels in two silicate glasses failed against redox potentials in melts: under 80% of pairs were in order, and changes were worse than predicting none. A melt compensates each charge and these cells don't, and the errors follow the defect's charge, by about 1 eV for each unit.", "definitions": "A level is the Fermi level at which two relaxed charges are equal in energy, whatever barrier lies between them. A vertical level keeps the atoms of its first charge, and has no attraction between electron and hole. Each method's edges are its own highest filled and lowest empty levels of the same cell with nothing added. They can be tail states, and they and the film's own traps can lie on the miscoordinated atoms that a fast quench leaves. U is the level at which a charge gains an electron less that at which it loses one. It is given only at sites where every carrier is on or beside the defect, and the spin on the Ir changes in both steps with no bond between anions made or broken, so its mean needn't be the difference of the mean levels. A carrier counts as spread if under about half of it lies in a sphere of 15 atoms' volume. So small a cell can't hold a shallow, hydrogen-like state. A state with no unpaired electron is spin-restricted. Each method has its own state of each charge, which is the lowest that it found, except that one with a spread carrier has to be 0.7 eV lower to count, and one with a carrier trapped elsewhere 0.5 eV. Charges that weren't tried can be lower, as the film itself can trap further carriers. A bond is any contact within 0.45 Å of the covalent radii's sum that no third atom bridges at over 80°. Formation energies have the Fermi level at the method's own valence edge, and exchange atoms with fcc Ir and α-Ga. They leave out what the glass itself gained, where undoing the defect shows a gain. If the Ir held all the change, its formal valence would be the charge plus 3. An atom's spin or share is that in its Voronoi cell.", "charges_tried": ["+2", "+1", "0", "−1", "−2"], "site": "2 of 6", "place_angstrom": [4.01, 0.73, 1.12], "bonds_of_the_Ga_that_was_there_in_r2scan": "O at 1.81, O at 1.84, O at 1.84, O at 1.85 Å", "the_host_cells_atoms_by_number_of_bonds_in_r2scan": {"Ga": {"4": 6, "5": 8, "6": 1}, "In": {"5": 10, "6": 5}, "O": {"3": 24, "4": 36}, "Zn": {"4": 9, "5": 6}}, "structure_before_relaxing_made_from_the_r2scan_host": {"lattice_angstrom": [[10.762, 0.066, 0.097], [0.063, 10.805, 0.177], [0.095, 0.18, 10.939]], "positions_angstrom": {"Ga1": [2.59, 1.94, 9.95], "Ga2": [9.46, 5.18, 1.3], "Ga3": [8.39, 5.13, 3.94], "Ga4": [1.26, 4.55, 8.1], "Ga5": [6.29, 9.72, 11.12], "Ga6": [6.74, 2.55, 2.58], "Ga7": [10.68, 6.8, 5.81], "Ga8": [8.2, 8.57, 4.91], "Ga9": [0.87, 7.82, 10.65], "Ga10": [3.27, 10.95, 4.59], "Ga11": [10.82, 9.31, 8.26], "Ga12": [5.03, 8.96, 6.16], "Ga13": [10.84, 10.17, 5.41], "Ga14": [7.65, 3.0, 7.92], "In15": [9.28, 6.02, 9.02], "In16": [0.11, 2.49, 3.29], "In17": [4.53, 4.32, 8.61], "In18": [1.58, 4.73, 0.12], "In19": [3.79, 6.86, 1.08], "In20": [5.02, 1.25, 7.4], "In21": [2.47, 7.81, 7.76], "In22": [6.45, 4.66, 0.59], "In23": [7.12, 6.26, 6.6], "In24": [5.58, 7.35, 9.18], "In25": [9.94, 1.98, 0.24], "In26": [10.5, 1.49, 8.12], "In27": [7.66, 9.73, 8.04], "In28": [9.11, 10.71, 2.88], "In29": [1.54, -0.77, 1.87], "O30": [0.79, 1.58, 9.8], "O31": [6.65, 2.2, 6.33], "O32": [8.01, 4.81, 7.81], "O33": [10.56, 5.55, 7.14], "O34": [3.7, 5.92, 4.23], "O35": [1.93, 3.27, 3.97], "O36": [2.5, 5.78, 7.56], "O37": [8.74, 2.41, 9.47], "O38": [5.19, 3.3, 3.35], "O39": [0.21, 6.23, 1.0], "O40": [3.24, 0.99, 2.78], "O41": [0.17, 4.73, 9.59], "O42": [0.91, 6.65, 4.17], "O43": [9.47, 10.35, 9.03], "O44": [1.7, 10.01, 4.28], "O45": [2.45, 6.85, 10.43], "O46": [6.78, 5.02, 4.88], "O47": [5.78, 6.3, 1.88], "O48": [5.98, 2.78, 8.81], "O49": [10.55, 3.63, 1.44], "O50": [3.52, 1.16, 5.84], "O51": [9.92, 0.97, 4.46], "O52": [4.34, 8.73, 8.19], "O53": [4.11, 3.74, 6.53], "O54": [4.89, 8.53, 10.82], "O55": [5.25, 6.01, 7.52], "O56": [10.02, 9.07, 4.0], "O57": [6.51, 7.97, 5.59], "O58": [0.98, 3.03, 7.03], "O59": [4.65, 9.75, 4.46], "O60": [8.87, 6.41, 2.65], "O61": [7.66, 8.47, 0.38], "O62": [3.41, 2.37, 0.53], "O63": [7.3, 1.08, 3.52], "O64": [8.87, 6.82, 5.34], "O65": [8.54, 0.46, 0.73], "O66": [9.07, 2.29, 6.86], "O67": [7.85, 4.05, 2.41], "O68": [2.81, 10.54, 0.41], "O69": [7.53, 7.61, 8.38], "O70": [5.66, 10.69, 1.51], "O71": [9.84, 4.11, 4.41], "O72": [6.04, 10.35, 6.89], "O73": [6.3, 2.59, 0.79], "O74": [10.92, 0.94, 1.97], "O75": [0.5, 8.24, 6.59], "O76": [1.64, 9.1, 9.21], "O77": [10.29, 7.79, 9.43], "O78": [2.63, 3.78, 9.35], "O79": [3.59, 0.92, 8.82], "O80": [8.37, 5.52, 10.86], "O81": [0.57, 10.71, 7.01], "O82": [2.87, 4.91, 1.76], "O83": [3.44, 7.96, 5.93], "O84": [5.09, 5.59, 10.27], "O85": [6.61, 10.75, 9.64], "O86": [8.71, 9.92, 6.14], "O87": [10.83, 8.96, 1.07], "O88": [7.55, 9.1, 3.23], "O89": [2.63, 8.15, 2.28], "Zn90": [9.31, 9.74, 10.92], "Zn91": [3.38, 3.04, 2.48], "Zn92": [2.5, 2.79, 5.85], "Zn93": [7.36, 7.53, 2.01], "Zn94": [2.01, 5.19, 3.55], "Zn95": [7.1, 1.61, 10.35], "Zn96": [2.75, 7.88, 4.16], "Zn97": [6.07, 10.35, 3.41], "Zn98": [5.56, 3.35, 5.28], "Zn99": [5.35, 5.39, 3.52], "Zn100": [10.04, 3.86, 6.28], "Zn101": [10.63, 7.55, 2.73], "Zn102": [8.13, 1.13, 5.47], "Zn103": [3.49, 9.87, 9.66], "Zn104": [3.84, 5.79, 6.11], "Ir105": [4.01, 0.73, 1.12]}}, "gap_in_hse06_ev": 2.61, "gap_in_r2scan_ev": 1.39, "levels": [{"charges": "+2/+1", "above_valence_edge_in_hse06_ev": 0.9, "below_conduction_edge_in_hse06_ev": 1.71, "above_valence_edge_in_r2scan_ev": 0.24}, {"charges": "+1/0", "above_valence_edge_in_hse06_ev": 2.12, "below_conduction_edge_in_hse06_ev": 0.49, "above_valence_edge_in_r2scan_ev": 1.27}, {"charges": "0/−1", "above_valence_edge_in_hse06_ev": 2.8, "below_conduction_edge_in_hse06_ev": -0.18, "above_valence_edge_in_r2scan_ev": 1.87, "notes_on_hse06": ["Here it lies above the conduction edge, so charge −1 is at best metastable."]}, {"charges": "−1/−2", "above_valence_edge_in_hse06_ev": 3.48, "below_conduction_edge_in_hse06_ev": -0.86, "above_valence_edge_in_r2scan_ev": 2.46, "notes_on_hse06": ["Here it lies above the conduction edge, so charge −2 is at best metastable."]}], "vertical_levels": [{"from_charge": "+2", "to_charge": "+1", "above_valence_edge_in_hse06_ev": 1.83, "below_conduction_edge_in_hse06_ev": 0.78}, {"from_charge": "+1", "to_charge": "+2", "above_valence_edge_in_hse06_ev": 0.0, "below_conduction_edge_in_hse06_ev": 2.61}, {"from_charge": "+1", "to_charge": "0", "above_valence_edge_in_hse06_ev": 3.12, "below_conduction_edge_in_hse06_ev": -0.5, "notes_on_hse06": ["Here it lies within the conduction band."]}, {"from_charge": "0", "to_charge": "+1", "above_valence_edge_in_hse06_ev": 1.04, "below_conduction_edge_in_hse06_ev": 1.57}, {"from_charge": "−1", "to_charge": "0", "above_valence_edge_in_hse06_ev": 1.56, "below_conduction_edge_in_hse06_ev": 1.06}, {"from_charge": "−2", "to_charge": "−1", "above_valence_edge_in_hse06_ev": 2.41, "below_conduction_edge_in_hse06_ev": 0.2}], "u_by_charge_in_hse06_ev": {"+1": 1.22, "0": 0.68, "−1": 0.68}, "states_in_hse06": [{"charge": "+2", "unpaired_electrons": 2, "carriers": "on or beside the defect", "lowest_of_the_charges_tried_at_fermi_levels": "below 0.90 eV", "formation_energy_in_r2scan_ev": 3.12, "correction_included_in_hse06_ev": 0.81, "bonds_of_the_added_Ir": "O at 1.81, O at 1.90, O at 1.95, O at 1.96, O at 2.09, O at 2.30 Å", "atoms_with_most_spin": [{"atom": "Ir105", "spin": 1.14}, {"atom": "O68", "spin": 0.39, "from_the_added_atom_angstrom": 1.8, "bonds": "Ir at 1.81, In at 2.15, Zn at 2.26 Å"}, {"atom": "O40", "spin": 0.12, "from_the_added_atom_angstrom": 1.9, "bonds": "Ir at 1.90, Ga at 1.98, Zn at 2.12 Å"}], "other_minima": [{"uncorrected_energy_over_this_in_hse06_ev": 0.08, "unpaired_electrons": 0}, {"uncorrected_energy_over_this_in_hse06_ev": 1.1, "unpaired_electrons": 4}], "unpaired_electrons_tried_in_either_method": [0, 2, 4], "starts": {"HSE06": 3, "r²SCAN": 17}, "largest_force_ev_per_angstrom": 0.044, "relaxed_positions_of_atoms_that_moved_over_0.15_angstrom": {"Ga1": [2.45, 2.07, 9.92], "Ga2": [9.55, 5.23, 1.16], "Ga3": [8.27, 4.81, 3.71], "Ga5": [6.36, 9.6, 11.03], "Ga6": [6.41, 2.38, 2.6], "Ga8": [8.05, 8.59, 5.02], "Ga10": [3.49, 11.08, 4.61], "Ga13": [10.91, 10.34, 5.31], "In20": [5.14, 1.14, 7.62], "In29": [1.29, -0.87, 2.05], "O38": [5.12, 3.41, 3.45], "O40": [4.05, 1.14, 2.77], "O44": [1.79, 10.6, 4.22], "O50": [3.63, 1.15, 6.02], "O56": [10.4, 9.25, 3.73], "O60": [8.82, 6.21, 2.62], "O62": [2.79, 2.29, 0.76], "O64": [8.89, 7.0, 5.43], "O67": [7.59, 3.79, 2.22], "O68": [2.96, 10.4, 0.87], "O70": [5.66, 10.44, 1.46], "O71": [9.74, 3.97, 4.34], "O73": [5.72, 2.26, 0.84], "O79": [3.89, 0.94, 9.56], "O87": [10.85, 9.04, 0.92], "Zn103": [3.53, 9.75, 9.77], "Ir105": [4.15, 0.89, 0.88]}}, {"charge": "+1", "unpaired_electrons": 1, "carriers": "on or beside the defect", "lowest_of_the_charges_tried_at_fermi_levels": "above 0.90 eV and below 2.12 eV", "formation_energy_in_r2scan_ev": 3.36, "correction_included_in_hse06_ev": 0.28, "bonds_of_the_added_Ir": "O at 1.89, O at 1.96, O at 1.96, O at 1.99, O at 2.15, O at 2.29 Å", "atoms_with_most_spin": [{"atom": "Ir105", "spin": 0.65}, {"atom": "O68", "spin": 0.14, "from_the_added_atom_angstrom": 1.9, "bonds": "Ir at 1.89, In at 2.07, Zn at 2.08 Å"}, {"atom": "O62", "spin": 0.11, "from_the_added_atom_angstrom": 2.0, "bonds": "Ga at 1.87, Ir at 1.96, Zn at 2.07 Å"}], "other_minima": [{"uncorrected_energy_over_this_in_hse06_ev": 0.7, "unpaired_electrons": 3}], "unpaired_electrons_tried_in_either_method": [1, 3, 5], "starts": {"HSE06": 3, "r²SCAN": 13}, "largest_force_ev_per_angstrom": 0.017, "relaxed_positions_of_atoms_that_moved_over_0.15_angstrom": {"Ga1": [2.43, 2.05, 9.91], "Ga3": [8.27, 4.78, 3.73], "Ga5": [6.37, 9.58, 11.01], "Ga6": [6.34, 2.36, 2.66], "Ga8": [8.04, 8.6, 5.02], "Ga10": [3.57, 11.15, 4.5], "Ga13": [11.0, 10.39, 5.24], "In20": [5.11, 1.15, 7.62], "In29": [1.37, -0.81, 1.96], "O38": [5.11, 3.48, 3.5], "O40": [4.22, 1.2, 2.76], "O42": [0.79, 6.45, 4.21], "O44": [1.85, 10.67, 4.14], "O50": [3.67, 1.16, 5.94], "O56": [10.45, 9.28, 3.74], "O60": [8.81, 6.2, 2.65], "O62": [2.79, 2.3, 0.73], "O64": [8.88, 7.03, 5.49], "O67": [7.59, 3.76, 2.28], "O68": [2.96, 10.38, 0.8], "O70": [5.72, 10.5, 1.39], "O71": [9.73, 3.94, 4.35], "O73": [5.79, 2.38, 0.85], "O79": [3.87, 0.95, 9.48], "O87": [10.86, 9.03, 0.94], "O89": [2.48, 8.06, 2.37], "Zn96": [3.15, 7.97, 4.12], "Zn97": [6.05, 10.21, 3.29], "Zn101": [10.83, 7.5, 2.78], "Zn103": [3.47, 9.76, 9.87], "Ir105": [4.2, 0.94, 0.79]}}, {"charge": "0", "unpaired_electrons": 0, "carriers": "on or beside the defect", "lowest_of_the_charges_tried_at_fermi_levels": "above 2.12 eV", "formation_energy_in_r2scan_ev": 4.63, "bonds_of_the_added_Ir": "O at 1.98, O at 2.00, O at 2.00, O at 2.14, O at 2.19, O at 2.34 Å", "other_minima": [{"uncorrected_energy_over_this_in_hse06_ev": 0.26, "unpaired_electrons": 2}], "unpaired_electrons_tried_in_either_method": [0, 2, 4], "starts": {"HSE06": 3, "r²SCAN": 17}, "largest_force_ev_per_angstrom": 0.037, "relaxed_positions_of_atoms_that_moved_over_0.15_angstrom": {"Ga1": [2.41, 2.06, 9.91], "Ga3": [8.31, 4.92, 3.81], "Ga6": [6.43, 2.48, 2.64], "Ga10": [3.5, 11.15, 4.41], "Ga12": [5.08, 8.99, 5.9], "Ga13": [10.94, 10.39, 5.28], "In20": [5.07, 1.11, 7.59], "O30": [0.71, 1.5, 9.69], "O38": [5.14, 3.5, 3.51], "O40": [4.08, 1.27, 2.7], "O44": [1.79, 10.51, 4.13], "O52": [4.23, 8.79, 8.46], "O56": [10.16, 9.2, 3.98], "O57": [6.51, 7.93, 5.44], "O59": [4.65, 9.74, 4.25], "O62": [2.51, 2.5, 0.72], "O64": [8.92, 7.0, 5.48], "O67": [7.66, 3.89, 2.34], "O68": [2.86, 10.57, 0.64], "O70": [5.78, 10.74, 1.26], "O73": [5.86, 2.55, 0.85], "O75": [0.61, 8.2, 6.69], "O79": [3.86, 1.05, 9.36], "O83": [3.46, 8.14, 5.97], "O89": [2.46, 8.12, 2.37], "Zn97": [6.05, 10.33, 3.13], "Zn99": [5.39, 5.5, 3.63], "Zn103": [3.42, 9.83, 9.92], "Ir105": [4.18, 1.16, 0.71]}}, {"charge": "−1", "unpaired_electrons": 1, "carriers": "on or beside the defect", "formation_energy_in_r2scan_ev": 6.5, "correction_included_in_hse06_ev": -0.01, "bonds_of_the_added_Ir": "O at 2.02, O at 2.05, O at 2.10, O at 2.15, O at 2.28 Å", "atoms_with_most_spin": [{"atom": "Ir105", "spin": 0.75}, {"atom": "O40", "spin": 0.12, "from_the_added_atom_angstrom": 2.3, "bonds": "Ga at 1.83, Zn at 2.06, In at 2.22, Ir at 2.28 Å"}], "other_minima": [{"uncorrected_energy_over_this_in_hse06_ev": 0.17, "unpaired_electrons": 1}, {"uncorrected_energy_over_this_in_hse06_ev": 0.59, "unpaired_electrons": 1, "carriers": "some spread over the cell"}, {"uncorrected_energy_over_this_in_hse06_ev": 0.85, "unpaired_electrons": 3, "carriers": "some away from the defect"}], "unpaired_electrons_tried_in_either_method": [1, 3], "starts": {"HSE06": 4, "r²SCAN": 16}, "largest_force_ev_per_angstrom": 0.01, "relaxed_positions_of_atoms_that_moved_over_0.15_angstrom": {"Ga2": [9.59, 5.26, 1.23], "Ga3": [8.3, 5.0, 3.83], "Ga6": [6.54, 2.48, 2.64], "In18": [1.8, 4.62, 0.12], "In26": [10.64, 1.43, 8.0], "In29": [1.68, -0.58, 1.8], "O37": [8.51, 2.6, 9.71], "O38": [5.07, 3.3, 3.45], "O40": [3.05, 0.92, 2.68], "O50": [3.57, 1.25, 5.73], "O62": [2.58, 2.62, 0.64], "O66": [9.06, 2.24, 7.03], "O67": [7.64, 3.95, 2.37], "O68": [2.9, 10.81, 0.34], "O71": [9.67, 3.99, 4.45], "O73": [5.97, 2.56, 0.85], "O78": [2.69, 3.72, 9.2], "O79": [3.4, 0.93, 8.61], "O82": [2.98, 5.03, 1.81], "O84": [5.21, 5.51, 10.21], "Zn91": [3.27, 2.96, 2.56], "Zn95": [7.07, 1.52, 10.47], "Ir105": [4.28, 1.32, 0.8]}}, {"charge": "−2", "unpaired_electrons": 0, "carriers": "on or beside the defect", "formation_energy_in_r2scan_ev": 8.96, "correction_included_in_hse06_ev": 0.27, "bonds_of_the_added_Ir": "O at 2.01, O at 2.06, O at 2.12, O at 2.17, Zn at 2.54 Å", "other_minima": [{"uncorrected_energy_over_this_in_hse06_ev": 0.23, "unpaired_electrons": 2, "carriers": "some away from the defect"}], "unpaired_electrons_tried_in_either_method": [0, 2, 4], "starts": {"HSE06": 2, "r²SCAN": 17}, "largest_force_ev_per_angstrom": 0.006, "relaxed_positions_of_atoms_that_moved_over_0.15_angstrom": {"Ga6": [6.54, 2.53, 2.66], "Ga10": [3.04, 10.94, 4.7], "Ga12": [5.03, 8.99, 5.95], "Ga13": [10.72, 10.03, 5.44], "In16": [0.28, 2.36, 3.26], "In18": [1.79, 4.64, 0.15], "In19": [3.77, 6.99, 1.23], "In21": [2.74, 7.7, 8.13], "In24": [5.71, 7.36, 9.34], "In26": [10.67, 1.42, 8.02], "In29": [1.63, -0.58, 1.84], "O32": [7.84, 4.81, 7.91], "O33": [10.42, 5.45, 7.14], "O34": [3.71, 6.16, 4.29], "O35": [1.9, 3.46, 4.04], "O36": [2.24, 5.91, 7.35], "O37": [8.53, 2.54, 9.66], "O38": [5.06, 3.3, 3.51], "O40": [2.34, 1.08, 3.08], "O44": [1.63, 9.75, 4.46], "O52": [4.39, 8.79, 8.61], "O54": [5.1, 8.41, 11.08], "O55": [5.17, 6.14, 7.59], "O56": [9.88, 9.05, 3.92], "O59": [4.52, 9.86, 4.36], "O62": [2.56, 2.68, 0.69], "O67": [7.67, 3.99, 2.44], "O68": [2.91, 10.84, 0.44], "O70": [5.76, 10.82, 1.37], "O71": [9.74, 3.94, 4.36], "O73": [6.01, 2.64, 0.88], "O74": [10.74, 0.88, 1.91], "O75": [0.12, 8.28, 6.5], "O78": [2.73, 3.83, 9.2], "O79": [3.35, 0.98, 8.62], "O82": [3.0, 5.14, 1.8], "O83": [3.43, 8.13, 6.15], "O84": [5.28, 5.52, 10.23], "O89": [2.56, 8.27, 2.33], "Zn91": [3.31, 2.77, 2.63], "Zn95": [6.96, 1.59, 10.42], "Zn96": [2.6, 7.98, 4.32], "Zn97": [5.93, 10.38, 3.23], "Zn103": [3.43, 10.06, 9.73], "Ir105": [4.31, 1.4, 0.74]}}]}